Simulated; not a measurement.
{"formula": "Cu2CdSiS4", "space_group": "Pmn2_1", "property": "relaxed structure and ground state", "method": {"name": "r²SCAN", "program": "ABINIT 10.8.3", "in_general": "The crystal is relaxed with density functional theory in ABINIT, a plane-wave PAW code, using r²SCAN, a meta-GGA functional, with spin. DFT starts from a learned potential's guess (PET-MAD or PET-OMat) where that lies near the starting structure, and from the starting structure too where the guess goes far. A few collinear magnetic orders are tried wherever a moment survives, and the relaxation keeps the starting symmetry unless such an order lowers it. All this is at 0 K, for perfectly ordered crystals, without zero-point energy, spin–orbit coupling, a Hubbard U or long-range dispersion forces. ABINIT's PAW files are the JTH set, which was made with PBE."}, "values": {"volume_Å3_per_atom": 19.14, "density_g_per_cm3": 4.29, "formation_energy_eV_per_atom": -0.644, "band_gap_eV": 1.4, "least_direct_gap_eV": 1.4, "magnetic_order": "none"}, "structure": {"cell": {"a": 7.617, "b": 6.441, "c": 6.241}, "sites": [["Cu", "4b", 0.2482, 0.1753, 0], ["Cd", "2a", 0, 0.3471, 0.497], ["Si", "2a", 0, 0.6808, 0.9935], ["S", "2a", 0, 0.3592, 0.9044], ["S", "2a", 0, 0.709, 0.3358], ["S", "4b", 0.2237, 0.8401, 0.8658]], "relaxed_in": "r²SCAN", "starting_structure": "a calculated one from the Materials Project", "before_relaxation": {"space_group": "Pmn2_1", "cell": {"a": 7.661, "b": 6.495, "c": 6.284}, "sites": [["Cu", "4b", 0.2482, 0.1756, 0], ["Cd", "2a", 0, 0.349, 0.497], ["Si", "2a", 0, 0.6812, 0.993], ["S", "2a", 0, 0.3594, 0.9047], ["S", "2a", 0, 0.7099, 0.3356], ["S", "4b", 0.2239, 0.8411, 0.8655]]}}, "notes_on_the_results": {"notes": ["Relaxed Cu₂CdSiS₄: space group Pmn2_1, 16 atoms in the primitive cell, 19.14 Å³ per atom, 4.29 g/cm³", "Neighbours: Cu has 4 S at 2.29 to 2.32 Å [CuS₄ tetrahedron, angles 102 to 114°]. Cd has 4 S (2 at 2.54 and 2 at 2.56 Å) [CdS₄ tetrahedron]. Si has 4 S (3 at 2.14 and 1 at 2.15 Å) [SiS₄ tetrahedron, angles 105 to 111°]. S1 has 1 Si at 2.15 Å, 2 Cu at 2.31 Å and 1 Cd at 2.54 Å. S2 has 1 Si at 2.14 Å, 2 Cu at 2.30 Å and 1 Cd at 2.54 Å. S3 has 1 Si at 2.14 Å, 2 Cu at 2.29 and 2.32 Å and 1 Cd at 2.56 Å. The shortest Cu–Cd distance is 3.63 Å, Cu–Si 3.70 Å, Cd–Si 3.77 Å and Cu–Cu 3.78 Å.", "Formation energy: −0.644 eV per atom, from fcc Cu (space group Fm-3m), hcp Cd (space group P6_3/mmc), Si (space group Fd-3m) and orthorhombic S₈ (space group Fddd).", "Magnetism: no moments survive from a start with parallel spins.", "Band gap (r²SCAN): 1.40 eV, direct, at Γ."]}, "run_times": {"this_calculation": ["ABINIT, r²SCAN single point, 2 runs (16 atoms): 5.8 min (72 k-points) and 7.6 min (3×3×3 k-mesh, spin-polarised, light settings) on 16 vCPUs (AMD EPYC).", "The learned potential PET-OMat, finite-difference Hessian to precondition DFT's relaxation (16 atoms): 9 s on 4 vCPUs (Intel Xeon).", "ABINIT, r²SCAN relaxation (16 atoms, 3×3×3 k-mesh, 3 steps): 10 min on 16 vCPUs (AMD EPYC).", "ABINIT, r²SCAN single point with band energies (16 atoms, 36 k-points, bands at 76 k-points): 16 min on 16 vCPUs (AMD EPYC).", "Together these used 11 vCPU-hours."]}}